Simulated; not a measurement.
{"formula": "Sc4MnAl3", "space_group": "Pmmm", "property": "altermagnetism and spin splitting", "method": {"name": "r²SCAN", "program": "dft", "known_error": "Its classing of a given order agreed with a second analysis for all 137 antiferromagnets in our tests, so it is as sure as the calculated order and structure."}, "notes": ["The remaining notes are on the crystal's structure and ground state.", "r²SCAN can give a metal moments that are too large, or that the real one lacks, and can choose the wrong order."], "caution": "The crystal's structure or ground state is in some doubt; see the notes after the results.", "values": {"is_altermagnet": false, "largest_spin_moment_within_a_sphere_μB": 3.9}, "structure": {"cell": {"a": 3.373, "b": 4.789, "c": 9.571}, "sites": [["Sc", "1a", 0, 0, 0], ["Sc", "1c", 0, 0, 0.5], ["Sc", "2r", 0, 0.5, 0.247], ["Mn", "1f", 0.5, 0.5, 0], ["Al", "1h", 0.5, 0.5, 0.5], ["Al", "2s", 0.5, 0, 0.2477]], "relaxed_in": "r²SCAN", "starting_structure": "a calculated one from the Alexandria database"}, "ground_state": {"method": "r²SCAN", "program": "dft", "energy_above_hull_meV_per_atom": 33, "magnetic_order": "antiferromagnetic", "kind_of_order_is_decided_in_this_method": false}, "notes_on_the_results": {"notes": ["In the calculated order, spins are parallel out to 8.27 Å, and opposed in half of the Mn–Mn pairs at 9.57 Å and in none at 10.12 Å. The real crystal's pattern can be another.", "It isn't an altermagnet, since a translation takes one spin's atoms to the other's, which makes the two spins' bands the same at every k-point. None of the orders that were searched is one.", "The remaining notes are on the crystal's structure and ground state.", "The magnetic order is undecided, since the lowest states are too close to rank with confidence."]}}